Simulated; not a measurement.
{"step": "Ru(cyclo[CCHCHCHCHCH])(chd)* → Ru(chd)* + cyclo[CCHCHCHCHCH]*", "abbreviations": {"chd": "1,3-cyclohexadiene, C6H8"}, "face": "RuAl(100)", "about": "Part of a network of reactions for the thermal atomic layer deposition of RuAl on itself. The slab was cut from the crystal at rev-vdW-DF2's lattice (a = 2.993 Å), and is 8.8 Å thick, with its lowest 57% of atoms held and Al outermost. In rev-vdW-DF2 it had the lowest surface energy of 8 endings of 5 low-index faces that aren't polar, each in its smallest cell, at chemical potentials midway between those of the film's equilibria with its two neighbouring solids. In rev-vdW-DF2's tests of this slab with Cl, CO and an adatom, a finer k-mesh than the energies' moved an energy of adsorption by up to 0.02 eV (0.9%), a wider cell (where the site was the same) by 0.02 eV (0.9%), and more held layers by 0.02 eV (1.2%), where the percentages are of those energies' mean size.", "method": "Plane-wave PAW DFT in our DFT code. rev-vdW-DF2 made the structures and vibrations, from starts that learned potentials proposed, and r²SCAN+rVV10, optB88-vdW and RPBE are single points on those structures. optB88-vdW is close kin to rev-vdW-DF2, so their agreement shows little, and RPBE has no dispersion, so it binds large fragments too weakly. A star marks what is adsorbed. Each fragment is alone in its cell on a clean face, where a film that grows is crowded and rough. Energies are electronic, with no zero-point energy unless they say so. The slab is Al72Ru54, with its lowest 72 atoms held, in a cell of 1.61 nm² by 27.5 Å, with a dipole correction. Its k-mesh is 2×2 shifted for structures and 3×3 for energies, which are extrapolated from a Gaussian smearing of 0.2 eV. Each energy had a search for lower electronic states. rev-vdW-DF2's also tested for a magnet, and the other methods have spin only where it found one. Wavenumbers are with the slab held still, so by the reduced mass the stretch of a bond to one of its atoms is too low, by up to about half where that atom is much the lighter. Reactants and products are each at their lowest found, and apart, from runs that aren't among those timed here. Atoms count as bonded within 1.22 times the sum of their covalent radii plus 0.1 Å, and hollows of different stacking aren't told apart.", "search": "The learned potential PET-MAD began 32 scans, and refined the lowest, which it also tried at 24 other places. Another learned potential climbed from 32 copies of the lowest tops. DFT tried 4 of the lowest paths, and a lower one may exist. Moves between sites and conformers are taken to be faster than the step. One calculator jumped between all these structures, which is the likely cause of any warning on its trajectory's energy.", "known_errors": ["Against 15 barriers of small molecules on Ru, Rh, Ir and NiAl, derived from measurements (three are those of functionals that match molecular beams, one of them RPBE), the mean absolute error was 0.41 eV (46% of the mean size) in rev-vdW-DF2, 0.50 (55%) in r²SCAN+rVV10, 0.35 (39%) in optB88-vdW and 0.16 (18%) in RPBE. On average rev-vdW-DF2 put the 7 from the gas 0.56 eV (77%) too low, the 5 splittings on the surface 0.29 eV (31%) too low and the 3 recombinations 0.28 eV (22%) too high. In rev-vdW-DF2, 29 differences between them of over 0.2 eV (0.87 on average) were 58% off, and 86% had the right sign. So rev-vdW-DF2 missed our pass mark (0.2 eV and 25%, with differences under 50% off and 85% right in sign). RPBE met it. Trends between faces are barely tested. No measured case had a halogen, a precursor or a large ligand, or was on Mo or a silicide.", "In all 26 whole reactions that were checked against tabulated enthalpies (of metal halides, carbonyls and RuO₄), all four methods put the way from the gaseous precursor to the film too far uphill, by a mean 1.6 to 1.9 eV a molecule (47% to 57% of the mean size). Their spread doesn't show this error, and how it's shared among the steps is unknown.", "A random 162 steps were searched again on PET-MAD alone, about three times as hard and from another seed. In rev-vdW-DF2 its top was over 0.1 eV lower (about 14% of a typical barrier) in 24, and that much higher in 11. Only 10 of the lower ones were converged saddles that lead to the products, and those were at most 0.5 eV lower.", "As a test of the program alone, VASP made r²SCAN+rVV10 single points on the same structures for 1099 steps of smaller fragments without spin. Its barriers differed from our DFT code's by a mean 0.004 eV (0.6% of their mean size), and by at most 0.03."], "outcome": "The top is a saddle that was converged on DFT's forces, with a negative curvature along its mode. DFT relaxations from its two sides gave the structures before and after it. Those could stop at 0.05 eV/Å, so either may be a shelf and no true minimum.", "top_above_the_reactants_eV": {"rev-vdW-DF2": 0.87, "r²SCAN+rVV10": 1.04, "optB88-vdW": 0.87, "RPBE": 0.93, "range": "0.17 eV, 18% of their mean size (0.17 eV without RPBE)"}, "reaction_energy_eV": {"rev-vdW-DF2": 0.25, "r²SCAN+rVV10": 0.34, "optB88-vdW": 0.17, "RPBE": -0.4, "range": "0.74 eV, 255% of their mean size (0.17 eV without RPBE)", "signs": "differ, but only by RPBE's"}, "rates": {"about": "By transition-state theory, at kT/h over the highest in free energy of the top and the two sides, with no tunnelling, diffusion or count of equivalent paths. Where two fragments meet, a constant is per site, and is to be multiplied by both coverages. The adsorbate's atoms vibrate harmonically on a rigid slab, with imaginary modes and those under 50 cm⁻¹ raised to that, which understates the entropy of what is loosely bound.", "°C": [200, 300, 400], "forward": {"rev-vdW-DF2_zero_point_change_to_the_top_eV": -0.09, "rev-vdW-DF2_prefactor_over_the_top_at_300_°C_per_s": "3.0e+12", "log10_rate_constant_per_s": {"rev-vdW-DF2": [4.0, 5.5, 6.6], "r²SCAN+rVV10": [2.3, 4.1, 5.4], "optB88-vdW": [4.1, 5.6, 6.7], "RPBE": [3.5, 5.1, 6.2], "range": [1.8, 1.5, 1.3], "range_without_RPBE": [1.8, 1.5, 1.3]}}, "backward": {"rev-vdW-DF2_zero_point_change_to_the_top_eV": -0.1, "rev-vdW-DF2_prefactor_over_the_top_at_300_°C_per_s": "1.9e+11", "log10_rate_constant_per_s": {"rev-vdW-DF2": [5.7, 6.7, 7.4], "r²SCAN+rVV10": [4.9, 6.0, 6.8], "optB88-vdW": [4.8, 6.0, 6.8], "RPBE": [-1.8, 0.5, 2.1], "range": [7.5, 6.2, 5.3], "range_without_RPBE": [0.9, 0.7, 0.6]}}}, "in_rev-vdW-DF2": {"apart": {"Ru(cyclo[CCHCHCHCHCH])(chd)*": "Ru to 4 Al and 1 Ru; C to 1 Al (×2)", "Ru(chd)*": "Ru to 4 Al and 1 Ru", "cyclo[CCHCHCHCHCH]*": "C to 1 Al"}, "along_the_path": {"before": {"eV_against_the_top_on_the_structures_mesh": -0.58, "parting_Ru1–C16_Å": 2.2, "bonded": "Ru to 4 Al and 1 Ru; C to 1 Al (×5)"}, "top": {"eV_against_the_top_on_the_structures_mesh": 0.0, "parting_Ru1–C16_Å": 3.34, "bonded": "Ru to 4 Al and 1 Ru; C to 1 Al (×4)"}, "after": {"eV_against_the_top_on_the_structures_mesh": -0.03, "parting_Ru1–C16_Å": 3.69, "bonded": "Ru to 4 Al and 1 Ru; C to 1 Al (×4)"}}, "at_the_top": {"bonds_to_the_slab_Å": {"Ru1–Al(s)": [2.43, 2.53, 2.59, 2.7], "Ru1–Ru(s)": [2.88], "C16–Al(s)": [1.97], "C17–Al(s)": [2.39], "C21–Al(s)": [2.23], "C25–Al(s)": [2.39]}, "own_bonds_Å": {"Ru1–C2": 2.17, "Ru1–C4": 2.15, "C2–C4": 1.43, "Ru1–C6": 2.21, "C4–C6": 1.44, "C6–C8": 1.52, "C8–C11": 1.54, "Ru1–C14": 2.23, "C2–C14": 1.43, "C11–C14": 1.52, "C16–C17": 1.47, "C17–C19": 1.38, "C19–C21": 1.46, "C21–C23": 1.46, "C16–C25": 1.47, "C23–C25": 1.38}, "bader_charge_e": -3.02, "bader_charges_e": {"Ru1": -0.98, "C2": -0.1, "C4": -0.11, "C6": -0.15, "C8": 0.05, "C11": 0.06, "C14": -0.11, "C16": -0.66, "C17": -0.27, "C19": -0.07, "C21": -0.4, "C23": -0.07, "C25": -0.28}, "work_function_eV": {"clean": 3.39, "with_it": 3.44}, "d_band_centre_of_the_bonded_atoms_when_clean_eV": -1.23, "largest_move_of_a_slab_atom_Å": 0.15, "wavenumbers_cm-1": "45 50 51 81 94 118 126 142 152 169 199 227 245 281 334 376 377 425 437 512 537 543 582 598 608 694 698 774 780 788 798 829 830 851 866 876 908 910 935 979 984 987 996 997 1055 1085 1088 1106 1118 1150 1156 1205 1234 1284 1290 1304 1328 1346 1367 1397 1409 1417 1424 1436 1497 2858 2882 2893 2911 2956 3015 3018 3022 3029 3061 3064 3073 3087", "structure_Å": "Ru1 0.00 0.00 1.58; C2 0.09 -0.40 3.71; H3 -0.26 -1.37 4.07; C4 -0.82 0.66 3.45; H5 -1.89 0.57 3.67; C6 -0.24 1.82 2.81; H7 -0.96 2.61 2.55; C8 1.11 2.32 3.29; H9 1.51 3.05 2.57; H10 0.96 2.88 4.24; C11 2.10 1.16 3.49; H12 2.95 1.26 2.79; H13 2.53 1.20 4.51; C14 1.44 -0.19 3.28; H15 2.11 -1.05 3.33; C16 -0.05 -3.34 1.76; C17 1.18 -3.97 2.26; H18 2.05 -3.35 2.50; C19 1.17 -5.32 2.56; H20 2.06 -5.82 2.97; C21 -0.04 -6.10 2.34; H22 -0.04 -7.12 2.74; C23 -1.26 -5.33 2.56; H24 -2.15 -5.82 2.96; C25 -1.27 -3.98 2.26; H26 -2.14 -3.36 2.50; Ru(s) -0.04 -0.19 -1.29; Al(s) -0.03 1.94 0.11; Al(s) 2.05 -0.22 0.12; Al(s) -2.13 -0.22 0.13; Al(s) -0.04 -2.27 0.11; Al(s) 2.04 -4.41 0.08; Al(s) -0.04 -6.51 0.15; Al(s) -2.12 -4.41 0.07"}}, "notes": ["Whatever has over nine atoms other than H is in a wider cell than the rest. Each energy is taken against its own cell's clean slab."], "doubts": ["Some of these results are doubtful; see the notes after them."], "notes_on_the_results": {"doubts": ["On a rigid slab the saddle has no imaginary mode, so its lowest one is left out of the rates."]}, "run_times": ["a search for a fragment's poses with the learned potential PET-MAD (152 atoms): 1,880 s on 16 vCPUs (AMD EPYC).", "a search for a step's saddles with the learned potential PET-MAD (152 atoms): 2,111 s on 16 vCPUs (AMD EPYC).", "rev-vdW-DF2 search for a saddle and its ends in our DFT code, with the learned potential PET-MAD choosing the steps, 2 runs (152 atoms): 1,300 to 2,071 s each on 16 vCPUs (AMD EPYC).", "rev-vdW-DF2 relaxation of a slab in our DFT code (126 atoms): 84 s on 16 vCPUs (AMD EPYC).", "rev-vdW-DF2 single point on a slab in our DFT code, with a search for lower electronic states, 3 runs (126 to 152 atoms): 52 to 504 s each on 16 vCPUs (AMD EPYC).", "r²SCAN+rVV10 single point on a slab in our DFT code, with a search for lower electronic states, 2 runs (126 to 152 atoms): 325 to 328 s each on 16 vCPUs (AMD EPYC).", "optB88-vdW single point on a slab in our DFT code, with a search for lower electronic states, 2 runs (126 to 152 atoms): 91 to 108 s each on 16 vCPUs (AMD EPYC).", "RPBE single point on a slab in our DFT code, with a search for lower electronic states, 2 runs (126 to 152 atoms): 63 to 124 s each on 16 vCPUs (AMD EPYC).", "searches for saddles and their ends with a learned potential, and not DFT (152 atoms): 15 s on one shared H100.", "rev-vdW-DF2 force constants of an adsorbate by finite differences in our DFT code, 5 runs (152 atoms): 1,164 to 1,373 s each on 16 vCPUs (AMD EPYC)."]}